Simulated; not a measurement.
{"formula": "Ga4SbAs3", "space_group": "P-43m", "property": "second-order optical susceptibility", "method": {"name": "r²SCAN perturbation theory to third order, for the electrons at low frequency with the ions held, on the structure from r²SCAN+rVV10", "program": "The DFT code, with our own scripts for the figures over directions", "known_error": "The error of these figures isn't known, since our tests against measurement counted no such run."}, "notes": ["The response has local fields but no excitons, and keeps r²SCAN's own gap, which is about 0.5 eV on its k-mesh, though a mesh can miss the band edges.", "A direction in square brackets is a lattice vector's.", "The values leave out spin–orbit coupling.", "The remaining notes are on the crystal's structure and ground state.", "The ground state's two gaps alone don't show whether spin–orbit coupling has inverted the bands.", "With spin–orbit coupling a gap in r²SCAN+rVV10 is usually too narrow, unless the bands are inverted, so it needn't be nearer the real one than the gap without."], "caution": "Some of these results are doubtful; see the notes after them.", "values": {"powder_d_pm_per_V": null, "largest_d_with_pump_and_harmonic_polarised_alike_pm_per_V": null}, "structure": {"cell": {"a": 5.764}, "sites": [["Ga", "4e", 0.2584, 0.2584, 0.2584], ["Sb", "1a", 0, 0, 0], ["As", "3c", 0, 0.5, 0.5]], "relaxed_in": "r²SCAN+rVV10", "starting_structure": "an ordered model of a disordered alloy, made by putting other elements into a structure from the Materials Project or the Crystallography Open Database and relaxing it with the learned potential PET-OMat"}, "ground_state": {"method": "r²SCAN+rVV10", "program": "dft", "energy_above_hull_meV_per_atom": 29, "magnetic_order": "none"}, "notes_on_the_results": {"notes": ["This run failed a check, so its figures are only in these notes, as calculated, and aren't given as values. In r²SCAN+rVV10 the least direct gap is only 0.46 eV, which is too small for us to rely on a response of third order.", "d = χ⁽²⁾/2 in pm/V, with x, y and z along a, b and c: d₁₄ = −185, and symmetry gives the rest.", "Kurtz and Perry's root mean square over orientations, as for a powder, is 156 pm/V. With the pump and its harmonic polarised alike, d reaches 213 pm/V, along [111].", "The electrons' refractive index at low frequency is 3.603. Miller's ratio, the powder's d over the cube of the mean susceptibility of 12.0, is 0.091 pm/V. The run bounds its own numerical error at 0.62 pm/V in an entry of d.", "The remaining notes are on the crystal's structure and ground state.", "In r²SCAN+rVV10, a gap as narrow as this crystal's is often half the real one, or less."]}, "run_times": {"this_property": ["r²SCAN DFPT Raman tensors and χ⁽²⁾ with their ground state (8 atoms, 4×4×4 k-mesh, 9×9×9 k-mesh for the density and further k-points of its own for the field's response): 3.3 min on 16 vCPUs (AMD EPYC)."]}}